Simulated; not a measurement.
{"formula": "Ti2MoRh9", "space_group": "P4/mmm", "property": "electric field gradients and quadrupole couplings", "method": {"name": "r²SCAN", "program": "dft", "known_error": "In our tests on 74 crystals, 83 quadrupole couplings of various elements lay typically 10% from the measured ones, and within 25% four times in five, though small ones can be far off."}, "notes": ["The gradients are for atoms at rest. Vzz is the tensor's principal value of largest size. A coupling is the size of eQVzz/h, for the isotope's tabulated quadrupole moment Q (Stone, IAEA, INDC(NDS)-0833, 2021). A site's number counts its element's sites in the structure's order."], "caution": "Some of these results are doubtful; see the notes after them.", "structure": {"cell": {"a": 3.822, "c": 11.482}, "sites": [["Ti", "2g", 0, 0, 0.3376], ["Mo", "1a", 0, 0, 0], ["Rh", "1c", 0.5, 0.5, 0], ["Rh", "2e", 0, 0.5, 0.5], ["Rh", "2h", 0.5, 0.5, 0.3323], ["Rh", "4i", 0, 0.5, 0.164]], "relaxed_in": "r²SCAN", "starting_structure": "a calculated one from the Alexandria database"}, "values": {"sites": {"Ti": {"Vzz_1e21_V_per_m2": 0.21, "asymmetry": 0.0, "Vzz_axis": "along c", "isotope": "49Ti", "quadrupole_coupling_size_MHz": 1.25, "highest_NQR_line_MHz": 0.267}, "Mo": {"Vzz_1e21_V_per_m2": null}, "Rh1": {"Vzz_1e21_V_per_m2": -2.15, "asymmetry": 0.0}, "Rh2": {"Vzz_1e21_V_per_m2": -4.05, "asymmetry": 0.08}, "Rh3": {"Vzz_1e21_V_per_m2": -3.37, "asymmetry": 0.0}, "Rh4": {"Vzz_1e21_V_per_m2": -2.51, "asymmetry": 0.06}}}, "ground_state": {"method": "r²SCAN", "program": "dft", "energy_above_hull_meV_per_atom": 0, "magnetic_order": "none"}, "notes_on_the_results": {"notes": ["In 10²¹ V/m², Vzz comes out as +0.2 (asymmetry 0.00) at Mo. That isn't given as a value, since it changes much with the k-points.", "At Rh1, Rh2, Rh3 and Rh4, a coarser mesh of k-points may change the gradient by up to a quarter, or by 0.04 × 10²¹ V/m² where it is small."]}, "run_times": {"this_property": ["r²SCAN single point with electric field gradients (12 atoms, 1,152 k-points): 20 s on 16 vCPUs (Intel Xeon).", "r²SCAN single point with electric field gradients (12 atoms, 486 k-points): 50 s on 4 vCPUs (Intel Xeon).", "Together these used 8.7 vCPU-minutes."]}}